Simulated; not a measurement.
{"formula": "PtCu3Zn6", "space_group": "P2_1/m", "property": "orbital make-up of the electronic states", "method": {"name": "r²SCAN, with Löwdin's projections of the states", "program": "our DFT code", "known_error": "In our tests on 61 crystals, our DFT code and VASP agreed within 0.05 eV on a centre and 1 point on a share nine times in ten, but another choice of orbitals often changes a share by 10 to 60% of itself, and typically moves a centre by 0.1 eV, or by 0.3 for an early metal's d and 0.7 for a metal's p."}, "notes": ["Our DFT code projects the states on free atoms' orbitals, made orthogonal by Löwdin's method, and our own script averages over energy, so counts and shares are approximate.", "A shell's centre is the mean energy of the middle 80% of its filled states, over all its element's atoms, and its marks are the means around their 10% and 90% points. Its count includes its share of the bonds, so a formally empty shell has one too.", "In our tests against measurement (in arXiv:1505.05245 and arXiv:2007.11150), r²SCAN put the d states of Zn and Cd 1.6 to 3.2 eV too high.", "Energies are from the Fermi level, and states are counted down to −12 eV, or −17 for Zn 3d. A shell may have gaps between its marks, so its centre is a mean and needn't be a level. Weight in a distant band can pull a mark far out, and the centre too.", "Densities of states are of both spins, and are converged to about 5%, except beside narrow peaks and in dips. Those at the Fermi level are averaged over about 0.1 eV, so beside a steep edge they take in its tail.", "These states are calculated without spin–orbit coupling, which would split Pt 5d."], "caution": "Some of these results are doubtful; see the notes after them.", "structure": {"cell": {"a": 7.07, "b": 4.303, "c": 9.341, "beta": 112.15}, "sites": [["Pt", "2e", 0.1253, 0.25, 0.0839], ["Cu", "2e", 0.3114, 0.25, 0.8694], ["Cu", "2e", 0.7137, 0.25, 0.472], ["Cu", "2e", 0.9069, 0.25, 0.2761], ["Zn", "2e", 0.1079, 0.25, 0.5734], ["Zn", "2e", 0.3111, 0.25, 0.3806], ["Zn", "2e", 0.5056, 0.25, 0.6729], ["Zn", "2e", 0.5204, 0.25, 0.1738], ["Zn", "2e", 0.7137, 0.25, 0.9825], ["Zn", "2e", 0.9224, 0.25, 0.774]], "relaxed_in": "r²SCAN", "starting_structure": "a calculated one from the Alexandria database"}, "values": {"filled_shells": {"Pt 5d": {"electrons_per_atom": 9.4, "centre_eV": -3.59, "lower_mark_eV": -6.3, "upper_mark_eV": -1.7}, "Cu 3d": {"electrons_per_atom": 9.8, "centre_eV": -3.41, "lower_mark_eV": -4.5, "upper_mark_eV": -2.6}, "Zn 3d": {"electrons_per_atom": 10.0, "centre_eV": -7.82, "lower_mark_eV": -8.4, "upper_mark_eV": -7.1}}, "states_at_the_fermi_level_per_eV_per_atom": 0.25, "mean_states_per_eV_per_atom_in_ranges_from_the_fermi_level": {"−1.5 to 0 eV": 0.3, "−0.3 to 0 eV": 0.26, "0 to 0.3 eV": 0.26, "0 to 1.5 eV": 0.24}, "shares_at_the_fermi_level_percent": {"Pt 5d": 10, "Cu 3d": 8, "Zn 3d": 2, "the rest": 80}, "states_at_the_fermi_level_per_eV_per_atom_of_its_element": {"Pt 5d": 0.25, "Cu 3d": 0.069, "Zn 3d": 0.007}}, "ground_state": {"method": "r²SCAN", "program": "our DFT code", "energy_above_hull_meV_per_atom": 56, "magnetic_order": "none"}, "notes_on_the_results": {"notes": ["Within 1.5 eV of the Fermi level the density of states, per eV and atom and averaged over about 0.1 eV, is highest (0.35) at −1.30 eV. Within 1.5 eV of the Fermi level it is lowest (0.21) at the upper end of that range.", "The rest of the states lies in shells that aren't named, such as most elements' outer s, or in no orbital, as between the atoms. At the Fermi level it is so large that the named shells are a poor description. Most metals' empty p shells aren't projected on, so their neighbours' counts and shares take in part of that weight."]}, "run_times": {"this_property": ["Our DFT code, r²SCAN single point with density of states (20 atoms, 192 k-points, 1,200-point k-mesh for the density of states): 2.7 min on 16 vCPUs (Intel Xeon)."]}}